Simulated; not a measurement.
{"formula": "Sc3ZrCu4", "space_group": "P4/mmm", "property": "surface energy and work function", "of": {"face": "(0 0 1)", "terminations": ["Cu, with Sc at 1.61 Å, Cu at 3.22 Å, Sc at 4.85 Å, Cu at 6.46 Å and Zr at 8.13 Å beneath it as cut", "Sc, with Cu at 1.61 Å and Zr at 3.28 Å beneath it as cut"]}, "method": {"name": "r²SCAN on a slab", "program": "dft", "known_error": "In our r²SCAN tests on four faces of Fe and Ni, work functions were 0.25 to 1.0 eV too low, and Fe's mean surface energy matched measurement; other magnets' are untested."}, "notes": ["The slab was started in the crystal's magnetic order, and no other was tried at the face.", "The surface stress is rough: in our test on one face of a metal, it went from 0.8 to 1.9 N/m with the mesh and the thickness.", "The moments are sizes, for each element's outermost atoms, however deep those lie. Each is within a sphere whose radius is about 0.4 of its atom's shortest bond, so a change in that bond at the face changes the value by that alone.", "The cut breaks 38.2 Sc–Cu (2.80 Å), 9.6 Cu–Cu (3.23 Å) and 9.6 Sc–Sc (3.23 Å) bonds per nm², for the two new faces together.", "The slab's two sides differ, so its energy and stress are their means, and any pair of numbers is in the order of the terminations.", "The slab is bare and stoichiometric. A learned potential (PET-OMat) chose its cut and starting positions, from which r²SCAN relaxed it, with its middle held. A reconstruction may have been missed, and no other thickness was tried.", "The remaining notes are on the crystal's structure and ground state.", "r²SCAN can give a metal moments that are too large, or that the real one lacks, and can choose the wrong order."], "caution": "The crystal's structure or ground state is in some doubt; see the notes after the results.", "values": {"mean_surface_energy_J_per_m2": 1.72, "work_function_eV": [4.25, 3.3], "mean_tensile_surface_stress_averaged_over_directions_N_per_m": 0.9, "outer_atoms_move_out_from_slab_middle_A": [{"Cu": -0.08}, {"Sc": -0.12}], "moment_within_spheres_of_topmost_atoms_μB": [{"Zr": 0.48}, {"Zr": 0.48}], "their_moment_within_spheres_in_the_crystal_μB": [{"Zr": 0.38}, {"Zr": 0.38}]}, "structure": {"cell": {"a": 3.235, "c": 13.03}, "sites": [["Sc", "1a", 0, 0, 0], ["Sc", "2g", 0, 0, 0.2481], ["Zr", "1b", 0, 0, 0.5], ["Cu", "2h", 0.5, 0.5, 0.1237], ["Cu", "2h", 0.5, 0.5, 0.3717]], "relaxed_in": "r²SCAN", "starting_structure": "a calculated one from the Alexandria database", "slab": {"atoms": 8, "thickness_A": 13.0, "surface_cell": {"a": 3.23, "b": 3.23, "gamma": 90.0}}}, "ground_state": {"method": "r²SCAN", "program": "dft", "energy_above_hull_meV_per_atom": 17, "magnetic_order": "ferromagnetic", "kind_of_order_is_decided_in_this_method": false}, "notes_on_the_results": {"notes": ["Another cut of this face gives 1.76 J/m², as the mean of its two sides.", "The remaining notes are on the crystal's structure and ground state.", "The magnetic order is undecided, since the lowest states are too close to rank with confidence."]}, "run_times": {"this_property": ["The learned potential PET-OMat, first guess at the structure, which DFT may not use (8 atoms): 8 s on 4 vCPUs (AMD EPYC).", "The learned potential PET-OMat, screening and relaxations of candidate slabs, 3 runs (at most 96 atoms): from 35 s (1 face) to 3.4 min (15 faces) on 16 vCPUs (AMD EPYC), summing to 4.8 min.", "r²SCAN relaxation in a fixed cell, 5 runs (spin-polarised, cell with vacuum): from 38 s (8 atoms, 144 k-points, 4 steps) to 5.4 min (32 atoms, 36 k-points, 6 steps) on 16 vCPUs (Intel Xeon), summing to 13 min.", "r²SCAN single point, 6 runs (spin-polarised): from 15 s (8 atoms, 1,445 k-points) to 4.0 min (32 atoms, 85 k-points, cell with vacuum) on 16 vCPUs, summing to 12 min.", "r²SCAN single point, 2 runs (8 atoms, 289 k-points, spin-polarised, cell with vacuum): 1.8 to 2.5 min each on 4 vCPUs (Intel Xeon).", "Together these used 8.3 vCPU-hours.", "These runs were for 5 cuts of its faces together."]}}